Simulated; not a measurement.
{"formula": "Rb3TlMn2Cl9", "space_group": "P-3m1", "property": "relaxed structure and formation energy", "method": {"name": "r²SCAN+U+rVV10 (U = 1.7 eV on Mn)", "program": "dft", "known_error": "On oxides and halides with a U in our tests, it missed measured formation enthalpies by 0.03 eV per atom and volumes by 2% on average. Its competing phases and elements may have used any of our builds. Put on one zero, their energies agreed within 0.13 meV per atom in nine of ten, but about one magnetic run in fifty ended in another state."}, "notes": ["A learned potential took the relaxation's first steps, and DFT finished it. No distortion of lower symmetry was looked for, except any that an order of spins or orbitals brings, so the crystal may be unstable against one.", "The values with spin–orbit coupling rest on a further run, with no atom moved and the spins started along c. All the others leave it out.", "The hull is built from a list of measured and predicted phases of these elements, in the same method. Most of those were relaxed by a learned potential and then loosely by DFT, which in a few left the potential's cell as it was.", "The energies of the metals with a U, and of O₂, F₂ and Cl₂, each have a shift that is fitted to measured formation enthalpies.", "The states at the Fermi level are averaged over about 0.1 eV.", "A label such as Rb1 counts that element's sites, in the structure's order.", "The formation energy is relative to bcc Rb, hcp Tl, Mn's fitted energy and Cl₂'s fitted energy.", "Our list of phases has no other structure of this formula, so none was compared.", "r²SCAN+U+rVV10 can choose the wrong magnetic order, or give one to a crystal that really has none."], "caution": "Some of these results are doubtful; see the notes after them.", "values": {"formation_energy_eV_per_atom": -1.758, "energy_above_hull_meV_per_atom": 42, "band_gap_eV": 0.0, "states_at_fermi_level_per_eV_per_atom": 0.11, "unenhanced_sommerfeld_coefficient_mJ_per_K2_per_mol_of_atoms": 0.26, "density_g_per_cm3": 3.56, "volume_Å3_per_atom": 27.64, "magnetic_order": "antiferromagnetic", "kind_of_order_is_decided_in_this_method": true, "net_moment_μB_per_formula_unit": 0.0, "formation_energy_with_spin_orbit_eV_per_atom": -1.748, "band_gap_with_spin_orbit_eV": 0.0, "states_at_fermi_level_with_spin_orbit_per_eV_per_atom": 0.11, "dimensions_of_bonding": 3, "is_polar": false, "nearest_neighbours_Å": {"Mn–Cl": 2.47, "Tl–Cl": 2.76, "Rb–Cl": 3.61}, "neighbours": {"Rb1": "12 Cl (6 at 3.61 and 6 at 3.64 Å) [RbCl₁₂ cuboctahedron]", "Rb2": "12 Cl (3 at 3.64, 6 at 3.65 and 3 at 3.77 Å) [RbCl₁₂ cuboctahedron]", "Tl": "6 Cl at 2.76 Å [TlCl₆ octahedron]", "Mn": "6 Cl (3 at 2.47 and 3 at 2.53 Å) [MnCl₆ octahedron]", "Cl1": "2 Mn at 2.53 Å (180° apart) and 4 Rb at 3.64 Å", "Cl2": "1 Mn at 2.47 Å, 1 Tl at 2.76 Å (Mn–Cl–Tl 179°) and 4 Rb (1 at 3.61, 2 at 3.65 and 1 at 3.77 Å)"}, "lowest_mixture_of_other_formulas": [{"formula": "RbMnCl3", "space_group": "P6_3/mmc", "share_of_atoms": 0.667, "formation_energy_eV_per_atom": -1.933, "structure_is_from": "the Materials Project"}, {"formula": "Rb3TlCl6", "space_group": "P2_1/c", "share_of_atoms": 0.222, "formation_energy_eV_per_atom": -1.759, "structure_is_from": "the Materials Project"}, {"formula": "Tl2Cl3", "space_group": "Pnma", "share_of_atoms": 0.111, "formation_energy_eV_per_atom": -1.08, "structure_is_from": "the Materials Project"}], "energy_above_that_mixture_meV_per_atom": 42}, "structure": {"cell": {"a": 7.284, "c": 9.022}, "sites": [["Rb", "1a", 0, 0, 0], ["Rb", "2d", "1/3", "2/3", 0.3292], ["Tl", "1b", 0, 0, 0.5], ["Mn", "2d", "1/3", "2/3", 0.8445], ["Cl", "3e", 0.5, 0, 0], ["Cl", "6i", 0.1754, 0.8246, 0.6838]], "relaxed_in": "r²SCAN+U+rVV10 (U = 1.7 eV on Mn)", "before_relaxation": {"source": "a calculated one from the Alexandria database", "space_group": "P-3m1", "cell": {"a": 7.222, "c": 10.027}, "sites": [["Rb", "1a", 0, 0, 0], ["Rb", "2d", "1/3", "2/3", 0.2743], ["Tl", "1b", 0, 0, 0.5], ["Mn", "2d", "1/3", "2/3", 0.8471], ["Cl", "3e", 0.5, 0, 0], ["Cl", "6i", 0.1739, 0.8261, 0.7182]]}}, "notes_on_the_results": {"notes": ["The crystal's relaxation moved far from the starting structure.", "Through its 6 Cl, Tl shares corners with 6 Mn. Through its 6 Cl, Mn shares corners with 3 Tl and 3 Mn (Mn–Cl–Mn 180°). That count leaves out Rb.", "Occupations of the d shells' natural orbitals, out of 1 for each spin, with U = 1.7 eV on Mn: Mn, majority 1.00 × 3, 0.97 × 2 and minority 0.11 × 2, 0.03 × 3.", "The electrons with a U may settle in several states, and this is the lowest that a search found in this cell.", "Its Fermi level lies about 1.1 eV below a gap of about 2.7 eV, with 2 holes between them for every 30 atoms.", "The crystal comes out as a metal with its U, which suits insulators: a U favours moments, and an order of charges or orbitals that would open a gap can be missed."]}, "run_times": {"relaxation_and_ground_state": ["The learned potential PET-OMat, first guess at the structure, which DFT may not use (15 atoms): 15 s on 4 vCPUs (Intel Xeon).", "r²SCAN+U+rVV10 single point, 6 runs (spin-polarised): from 22 s to 28 s (both of those: 15 atoms, 48 k-points, light settings) on 4 vCPUs (Intel Xeon), summing to 2.4 min.", "r²SCAN+U+rVV10 single point, 14 runs (spin-polarised): from 8 s (30 atoms, 32 k-points, light settings) to 39 s (30 atoms, 144 k-points) on 16 vCPUs, summing to 4.9 min.", "r²SCAN+U+rVV10 search for the lowest filling of the orbitals, 2 runs (spin-polarised, light settings): 32 s (15 atoms, 9 k-points) and 46 s (30 atoms, 4 k-points) on 4 vCPUs (Intel Xeon).", "r²SCAN+U+rVV10 relaxation, 4 runs (spin-polarised): from 27 s (15 atoms, 100 k-points, 3 steps) to 92 s (30 atoms, 50 k-points, 11 steps) on 16 vCPUs (Intel Xeon), summing to 3.4 min.", "r²SCAN+U+rVV10 single point with band energies (30 atoms, 144 k-points, bands at 51 k-points, spin-polarised): 1.9 min on 16 vCPUs (Intel Xeon).", "r²SCAN+U+rVV10 single point with density of states (30 atoms, 36 k-points, 288-point k-mesh for the density of states, spin-polarised): 57 s on 16 vCPUs (Intel Xeon).", "r²SCAN+U+rVV10+SOC single point with density of states (30 atoms, 36 k-points, 288-point k-mesh for the density of states): 2.1 min on 16 vCPUs (Intel Xeon).", "Together these used 3.8 vCPU-hours."]}}